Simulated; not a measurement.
{"property": "migration barrier of a dopant or an impurity", "host": "Pt", "host_structure": "fcc", "guest": "Nb", "defect": "Nb on a site of Pt, paired with a vacancy of Pt", "definition": "The highest point of the lowest path that was found on which the guest can travel without end in at least one direction, counted from the defect's lowest form (a form is a relaxed local minimum). As for diffusion in equilibrium, the path needn't pass through that form, though a guest that starts there has to get out of it first. Only paths on which the vacancy stays within 4.0 Å of the guest's site count, so the path has any way that the vacancy needs round the guest as well as their exchange. It leaves out the energy to form the vacancy.", "method": "Plane-wave PAW DFT in our DFT code, on the host's r²SCAN lattice, with the supercell fixed and all atoms free. Forms were relaxed from many starts and joined by climbing-image elastic bands, in r²SCAN at 420 eV, in 108 sites with 2×2×2 k-points. In all it took 7 relaxations and 7 bands in r²SCAN. r²SCAN's barrier is from single points on the deciding structures, at 520 eV with 4×4×4 k-points. It has no spin polarisation. There is no zero-point, thermal, spin–orbit or added dispersion term.", "known_errors": "r²SCAN missed 10 measured activation energies of solutes in Cu and Al by 0.23 eV on average (at worst 0.56 too low). No other host was checked. The search can miss a lower form or path. A second one, with other random starts and twice the effort, moved 3 of 97 barriers by over 0.1 eV. VASP, on the same structures, came within 0.02 eV of 18 r²SCAN barriers of closed-shell defects in hosts with a gap, on average, and 0.11 at worst.", "doubts": ["Some of these results are doubtful; see the notes after them."], "migration_barrier_eV": {"r2SCAN": 2.2}, "r2SCAN_barrier_is_for_travel": "in all three dimensions", "highest_hop_in_which_the_guest_moves": {"top_over_the_lowest_form_eV": {"r2SCAN": 2.2}, "top_over_its_own_lower_end_in_r2SCAN_as_relaxed_eV": 2.11}, "diffusion_by_thermal_vacancies": {"about": "The activation energy is the formation energy, less the binding (positive if they attract), plus the migration barrier, all in r²SCAN.", "r2SCAN_vacancy_formation_eV": 0.58, "r2SCAN_binding_of_the_lowest_pair_eV": 0.04, "r2SCAN_activation_energy_eV": 2.74}, "directions": {"about": "These are r²SCAN's as relaxed, and those by extent count from form A. Directions and planes are in the conventional cell, and stand for their equivalents, which together may span more dimensions than one path does. All but the lowest had a lighter search, and so are upper bounds.", "r2SCAN_barriers_by_extent_of_travel_eV": {"in all three dimensions": 2.28}}, "path": {"about": "Structures and energies here are r²SCAN's as relaxed, before the final single points, and energies count from form A. A letter stands for all of a form's copies by symmetry, and a hop may be taken either way. Up to five of the lowest forms are listed, with those on the path. Other atoms than those named may lie well off their sites.", "forms": {"A": {"r2SCAN_energy_eV": 0.0, "is": "Nb on a site of Pt, with a site of Pt empty 3.9 Å from its own. Nearest to the guest are 12 Pt at 2.74 to 2.77 Å."}, "B": {"r2SCAN_energy_eV": 0.18, "is": "Nb on a site of Pt, with a site of Pt empty 2.8 Å from its own. Nearest to the guest are 11 Pt at 2.69 to 2.77 Å."}}, "hops": [{"hop": 1, "between": ["B", "A"], "largest_moves": "Pt by 2.6 Å", "r2SCAN_energies_along_it_eV": [0.18, 0.48, 1.19, 1.45, 1.14, 0.43, 0.0]}, {"hop": 2, "between": ["B", "B"], "largest_moves": "Nb by 2.7 Å", "r2SCAN_energies_along_it_eV": [0.18, 0.55, 1.7, 2.28, 1.7, 0.55, 0.18], "is_the_highest": true}], "a_sequence_of_hops_that_repeats": [1, 2, 1], "at_the_highest_saddle": "Nearest to the guest are 4 Pt at 2.52 to 2.53 Å and 4 Pt at 2.92 Å."}, "r2SCAN_as_relaxed_by_sites_in_the_supercell_eV": {"108": 2.28}, "structures": {"about": "The cells are the host's r²SCAN ones. The atoms are those within 4.5 Å of the guest, in Å from it, as r²SCAN relaxed them. The saddle needn't lie beside the lowest form.", "space_group": "Fm-3m (225)", "conventional_cell_ang": [[3.94, 0.0, 0.0], [0.0, 3.94, 0.0], [0.0, 0.0, 3.94]], "supercell_ang": [[0.0, 0.0, 11.82], [11.82, 0.0, 0.0], [0.0, 11.82, 0.0]], "lowest_form": ["Nb 0.00 0.00 0.00", "Pt 0.00 1.94 1.94", "Pt 0.00 -1.94 1.94", "Pt 0.00 -1.94 -1.94", "Pt -1.98 0.00 1.90", "Pt 0.00 1.94 -1.94", "Pt -1.97 1.90 0.00", "Pt -1.98 -1.90 0.00", "Pt -1.98 0.00 -1.90", "Pt 1.96 -1.95 0.00", "Pt 1.96 0.00 1.95", "Pt 1.96 0.00 -1.95", "Pt 1.96 1.95 0.00", "Pt 0.02 0.00 3.96", "Pt 0.02 -3.96 0.00", "Pt 0.02 3.96 0.00", "Pt 0.02 0.00 -3.96", "Pt 3.99 0.00 0.00"], "highest_saddle": ["Nb 0.00 0.00 0.00", "Pt -0.97 0.97 -2.12", "Pt 0.98 -0.98 -2.11", "Pt -0.97 0.97 2.12", "Pt 0.98 -0.98 2.12", "Pt -0.86 2.79 0.00", "Pt -2.79 0.86 0.00", "Pt 0.86 -2.79 0.00", "Pt 2.79 -0.86 0.00", "Pt -2.90 -0.99 -1.96", "Pt 0.99 2.90 -1.96", "Pt -2.90 -0.99 1.96", "Pt 0.99 2.90 1.96", "Pt -0.99 -2.90 -1.96", "Pt 2.90 0.99 -1.96", "Pt -0.99 -2.90 1.96", "Pt 2.90 0.99 1.96", "Pt -2.89 -2.89 0.00", "Pt 2.89 2.89 0.00", "Pt -1.01 -1.01 -4.02", "Pt 1.01 1.01 -4.02", "Pt 1.01 1.01 4.02", "Pt -1.01 -1.01 4.02"]}, "notes_on_the_results": {"doubts": ["The lowest form has the vacancy as far from the guest as the definition allows, so they may repel, and be kept together only by the definition. r²SCAN's barrier counts from a separation of 3.9 Å, and leaves out any work to bring the vacancy there."]}, "warnings_in_any_run_including_those_set_aside": {"cutoff_below_recommended": "The cutoff of 420 eV is below the recommended 500 eV."}, "run_times": ["a stretch of the search, which is many r²SCAN relaxations and elastic bands, in our DFT code (107 atoms): 6,586 s on 16 vCPUs (AMD EPYC).", "r²SCAN single point, at the higher cutoff and on the finer mesh, in our DFT code, 3 runs (107 atoms): 643 to 885 s each on 16 vCPUs (AMD EPYC).", "r²SCAN relaxation and single point of a cell without the pair, in our DFT code, 3 runs (107 to 108 atoms): 673 to 929 s each on 16 vCPUs (AMD EPYC)."]}